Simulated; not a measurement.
{"formula": "LaTiNbO6", "space_group": "C2", "property": "orbital make-up of the electronic states", "method": {"name": "r²SCAN, with Löwdin's projections of the states", "program": "our DFT code", "known_error": "In our tests on 61 crystals, our DFT code and VASP agreed within 0.05 eV on a centre and 1 point on a share nine times in ten, but another choice of orbitals often changes a share by 10 to 60% of itself, and typically moves a centre by 0.1 eV, or by 0.3 for an early metal's d and 0.7 for a metal's p."}, "notes": ["Our DFT code projects the states on free atoms' orbitals, made orthogonal by Löwdin's method, and our own script averages over energy, so counts and shares are approximate.", "A shell's centre is the mean energy of the middle 80% of its filled states, over all its element's atoms, and its marks are the means around their 10% and 90% points. Its count includes its share of the bonds, so a formally empty shell has one too.", "What a shell has below the lowest energy that is counted, as in the 2s bands of N, O and F, is left out, so its count can be short.", "Energies are from the valence-band top, and states are counted down to −12 eV. A shell may have gaps between its marks, so its centre is a mean and needn't be a level. Weight in a distant band can pull a mark far out, and the centre too.", "The shares of the highest filled and the lowest empty state are means over any states that are degenerate with them. Those within 0.3 eV can differ, since a flatter band nearby can outweigh that state.", "The rest of the states lies in shells that aren't named, such as most elements' outer s, or in no orbital, as between the atoms. Most metals' empty p shells aren't projected on, so their neighbours' counts and shares take in part of that weight.", "The d shell of La is wide enough to take in part of the neighbours' states, so its weight in the filled states can be too high.", "The f shell of La is empty in the free atom, so its count is mixed in from other states, and its weight in the filled states depends much on the projection.", "The remaining notes are on the crystal's structure and ground state.", "In a wide-gap oxide of Ti, V, Nb, Ta, Mo or W, the gap in r²SCAN is typically 0 to 15% below the measured edge of absorption, by our tests."], "values": {"filled_shells": {"La 5d": {"electrons_per_atom": 1.0, "centre_eV": -2.54, "lower_mark_eV": -4.0, "upper_mark_eV": -0.7}, "La 4f": {"electrons_per_atom": 0.2, "centre_eV": -1.56, "lower_mark_eV": -3.3, "upper_mark_eV": -0.4}, "Ti 3d": {"electrons_per_atom": 1.9, "centre_eV": -2.81, "lower_mark_eV": -3.9, "upper_mark_eV": -1.2}, "Nb 4d": {"electrons_per_atom": 2.5, "centre_eV": -3.43, "lower_mark_eV": -4.1, "upper_mark_eV": -1.6}, "O 2p": {"electrons_per_atom": 4.8, "centre_eV": -1.89, "lower_mark_eV": -3.8, "upper_mark_eV": -0.4}}, "shares_within_0.3_eV_of_the_valence_band_top_percent": {"O 2p": 94, "Ti 3d": 1, "La 5d": 1, "La 4f": 1, "Nb 4d": 1, "the rest": 2}, "shares_within_0.3_eV_of_the_conduction_band_bottom_percent": {"Ti 3d": 58, "Nb 4d": 25, "O 2p": 12, "La 5d": 2, "La 4f": 2, "the rest": 2}, "shares_of_the_highest_filled_state_percent": {"O 2p": 96, "La 4f": 1, "Ti 3d": 1, "the rest": 2}, "shares_of_the_lowest_empty_state_percent": {"Ti 3d": 58, "Nb 4d": 27, "O 2p": 9, "La 5d": 2, "La 4f": 1, "the rest": 3}}, "structure": {"cell": {"a": 11.191, "b": 8.858, "c": 5.273, "beta": 115.06}, "sites": [["La", "2a", 0, 0, 0], ["La", "2b", 0, 0.3796, 0.5], ["Ti", "4c", 0.236, 0.6059, 0.2023], ["Nb", "4c", 0.2304, 0.77, 0.6955], ["O", "4c", 0.1411, 0.6063, 0.7931], ["O", "4c", 0.1406, 0.1498, 0.4041], ["O", "4c", 0.141, 0.2279, 0.9029], ["O", "4c", 0.1406, 0.7678, 0.2865], ["O", "4c", 0.1404, 0.9343, 0.7724], ["O", "4c", 0.1462, 0.4467, 0.2785]], "relaxed_in": "r²SCAN", "starting_structure": "a calculated one from the Materials Project"}, "ground_state": {"method": "r²SCAN", "program": "our DFT code", "energy_above_hull_meV_per_atom": 14, "magnetic_order": "none"}, "notes_on_the_results": {"notes": ["The remaining notes are on the crystal's structure and ground state.", "The crystal lies 14 meV per atom above another structure of this formula, one from the Materials Project in space group Pna2_1."]}, "run_times": {"this_property": ["Our DFT code, r²SCAN single point with density of states (18 atoms, 96 k-points, 972-point k-mesh for the density of states): 72 s on 16 vCPUs (AMD EPYC)."]}}